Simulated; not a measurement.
{"formula": "CoNiSi4", "space_group": "R-3m", "property": "electric field gradients and quadrupole couplings", "method": {"name": "r²SCAN", "program": "our DFT code", "known_error": "In our tests on 74 crystals, 83 quadrupole couplings of various elements lay typically 10% from the measured ones, and within 25% four times in five, though small ones can be far off."}, "notes": ["The gradients are for atoms at rest. Vzz is the tensor's principal value of largest size. A coupling is the size of eQVzz/h, for the isotope's tabulated quadrupole moment Q (Stone, IAEA, INDC(NDS)-0833, 2021). A site's number counts its element's sites in the structure's order.", "The gradient at Ni is less sure than the known error says. In our repeats of gradients over 0.3 × 10²¹ V/m² that passed our other checks, our DFT code's and VASP's sizes differed by over a quarter at 17 of 48 sites of Ni and 12 of 44 of Ir, against 4% of all others."], "caution": "Some of these results are doubtful; see the notes after them.", "values": {"sites": {"Co": {"Vzz_1e21_V_per_m2": 0.97, "asymmetry": 0.0, "Vzz_axis": "along c (towards a neighbouring Si)", "isotope": "59Co", "quadrupole_coupling_size_MHz": 9.9, "highest_NQR_line_MHz": 2.12}, "Ni": {"Vzz_1e21_V_per_m2": -0.85, "asymmetry": 0.0, "isotope": "61Ni", "quadrupole_coupling_size_MHz": 3.34, "highest_NQR_line_MHz": 1.67}, "Si1": {"Vzz_1e21_V_per_m2": -1.25, "asymmetry": 0.0}, "Si2": {"Vzz_1e21_V_per_m2": 1.41, "asymmetry": 0.0}}}, "structure": {"cell": {"a": 3.772, "c": 18.473}, "sites": [["Co", "3a", 0, 0, 0], ["Ni", "3b", 0, 0, 0.5], ["Si", "6c", 0, 0, 0.1232], ["Si", "6c", 0, 0, 0.373]], "relaxed_in": "r²SCAN", "starting_structure": "a calculated one from the Materials Project"}, "ground_state": {"method": "r²SCAN", "program": "our DFT code", "energy_above_hull_meV_per_atom": 0, "magnetic_order": "none"}, "notes_on_the_results": {"notes": ["By Löwdin's projections, Co's d orbitals hold 8.12 electrons, and dxy + dx²−y² − (dxz + dyz)/2 − dz² is +0.02, with z along the axis of Vzz. These counts move charge from anions to cations, so they compare only between sites with like neighbours, and to about 0.03 electron. A positive imbalance makes Vzz more positive, but uneven p orbitals, which aren't counted, often outweigh it.", "At Ni, Si1 and Si2, a coarser mesh of k-points may change the gradient by up to a quarter, or by 0.04 × 10²¹ V/m² where it is small."]}, "run_times": {"this_property": ["Our DFT code, r²SCAN single point with electric field gradients (6 atoms, 5,324 k-points): 8 s on 16 vCPUs (AMD EPYC).", "Our DFT code, r²SCAN single point with electric field gradients (6 atoms, 2,916 k-points): 15 s on 4 vCPUs (AMD EPYC).", "Our DFT code, r²SCAN single point (6 atoms, 1,323 k-points): 11 s on 4 vCPUs (AMD EPYC).", "Together these used 3.9 vCPU-minutes."]}}